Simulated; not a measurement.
{"formula": "Sn3Ge2Te6", "space_group": "R-3m", "property": "Mössbauer parameters", "of": {"nucleus": "119Sn"}, "method": {"name": "r²SCAN+rVV10", "program": "dft", "known_error": "In our tests its isomer shifts missed 27 measured ones by 0.12 mm/s on average, and its splittings were typically a quarter off, and too large for tin(II)."}, "notes": ["The parameters are for atoms at rest. Velocities are for the γ ray of 23.87 keV. The splitting has the sign of eQVzz, for the excited level's tabulated quadrupole moment Q of −132 mb (Stone, IAEA, INDC(NDS)-0833, 2021). A site's number counts its element's sites in the structure's order.", "The isomer shift is against CaSnO₃ or SnO₂, from the density at the nucleus by a straight line that is fitted to the measured shifts of 27 sites. How well it ranks similar crystals hasn't been tested.", "Spin–orbit coupling is left out, which can move the gradients at and beside Sn and Te. In our tests it moved some heavy elements' by next to nothing, and Bi's in Bi₂Se₃ by over half."], "caution": "Some of these results are doubtful; see the notes after them.", "structure": {"cell": {"a": 4.24, "c": 63.524}, "sites": [["Sn", "3a", 0, 0, 0], ["Sn", "6c", 0, 0, 0.272], ["Ge", "6c", 0, 0, 0.4549], ["Te", "6c", 0, 0, 0.0881], ["Te", "6c", 0, 0, 0.1898], ["Te", "6c", 0, 0, 0.3624]], "relaxed_in": "r²SCAN+rVV10", "starting_structure": "a calculated one from the Alexandria database"}, "values": {"sites": {"Sn1": {"isomer_shift_mm_per_s": 3.0, "quadrupole_splitting_mm_per_s": -0.01}, "Sn2": {"isomer_shift_mm_per_s": 2.96, "quadrupole_splitting_mm_per_s": 0.08, "Vzz_1e21_V_per_m2": -1.01, "asymmetry": 0, "Vzz_axis": "along c"}}, "mean_isomer_shift_mm_per_s": 2.97}, "ground_state": {"method": "r²SCAN+rVV10", "program": "dft", "energy_above_hull_meV_per_atom": 24, "magnetic_order": "none"}, "notes_on_the_results": {"notes": ["At Sn1, a coarser mesh of k-points changes the quadrupole splitting by 0.01 mm/s.", "So its gradient, in 10²¹ V/m², isn't given as a value: Vzz = +0.063 along c and η = 0.", "By Löwdin's projections, Sn1's valence shell holds 1.75 s and 2.13 p electrons, of which the p orbital along the axis of Vzz holds 0.71 electrons, and the two across it 0.71 each on average; Sn2's valence shell holds 1.75 s and 2.14 p electrons, of which the p orbital along the axis of Vzz holds 0.73 electrons, and the two across it 0.70 each on average. These counts move charge from anions to cations, so they compare only between sites with like neighbours, and to about 0.03 electron. In our tests an imbalance of under 0.2 electron followed the gradient poorly. In a few test crystals an s electron was worth about +3.6 mm/s of shift, and a p electron −0.4."]}, "run_times": {"this_property": ["r²SCAN+rVV10 single point with electric field gradients, 2 runs (11 atoms): 12 s (361 k-points) and 24 s (625 k-points) on 16 vCPUs.", "r²SCAN+rVV10 single point (11 atoms, 361 k-points): 14 s on 16 vCPUs (AMD EPYC).", "Together these used 13 vCPU-minutes."]}}